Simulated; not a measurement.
{"formula": "Ag2ZnSiS4", "space_group": "Pmn2_1", "property": "point defect", "of": {"defect": "Si on Zn's site"}, "method": {"name": "r²SCAN supercell at one k-point, searched from several starting structures in PBEsol, corrected for its size, and set against HSE06's band edges", "program": "VASP 6.6.1, with our DFT code for the band edges and the permittivity, and pydefect 0.10.1 for the correction"}, "notes": ["Charges from +2 to −2 were calculated, in a supercell of 48 atoms whose images lie 9.5 Å apart. There, at one mean-value k-point, away from Γ, VASP relaxed 19 defect structures with PBEsol, and then, with r²SCAN, the best at each charge that the defect held. A relaxation stops, often at its first step in the second functional, once it is predicted to gain under 4 meV more in the first or 8 meV in the second, and that gain is counted. One that runs out of steps may have up to 50 meV left. The size correction (after Kumagai and Oba) uses a static permittivity of 7.9 to 8.8 by axis.", "Only the nearest neighbours are listed, so longer bonds may be left out.", "The remaining notes are on the crystal's structure and ground state.", "r²SCAN puts Cu's and Ag's filled d levels too high, so such a compound's gap is typically 0.6 to 1.1 eV too narrow, and can close."], "caution": "Some of these results are doubtful; see the notes after them.", "values": {"stable_charges": null, "transition_levels": null, "formation_energy_with_fermi_level_at_valence_band_top_eV": null, "formation_energy_with_fermi_level_in_mid_gap_eV": null}, "structure": {"cell": {"a": 7.321, "b": 7.045, "c": 6.444}, "sites": [["Ag", "4b", 0.2395, 0.1662, 0], ["Zn", "2a", 0, 0.3614, 0.4809], ["Si", "2a", 0, 0.6637, 0.9849], ["S", "2a", 0, 0.3909, 0.8452], ["S", "2a", 0, 0.6522, 0.3152], ["S", "4b", 0.2387, 0.8196, 0.8904]], "relaxed_in": "r²SCAN", "starting_structure": "a calculated one from the Open Quantum Materials Database"}, "ground_state": {"method": "r²SCAN", "program": "our DFT code", "energy_above_hull_meV_per_atom": 14, "magnetic_order": "none"}, "notes_on_the_results": {"notes": ["The band edges are HSE06's, by our DFT code, 2.5 eV apart. Aligned by the mean electrostatic potential, HSE06's valence-band top lies 0.50 eV below r²SCAN's, and its conduction-band bottom 0.20 eV above r²SCAN's, whose gap is 1.84 eV with the supercell's settings. Unless it is said below, a deep level stays put while those edges move, so its depth changes by that edge's shift.", "The defect's levels aren't settled, since at a charge of −2 the whole cell rearranged. Started from the same rearrangement, the perfect supercell gains nothing that matters in PBEsol, so the rearrangement is the defect's own, and reaches too far for this cell.", "The study goes on without counting those runs of the defect, so none of the numbers below is settled. That leaves no calculated state at a charge of −2, though one there may be stable. It may lie far lower, so any formation energy below may be far too high, and any charge beyond those that were calculated is a guess. As the Fermi level rises through the gap, the defect's charge goes from +2 to 0, then −1. (+2/0) lies 1.35 eV above the valence-band top and 1.19 eV below the conduction-band bottom. It takes more than one electron at once, but there the charge +1 lies 0.09 eV higher, so near that a negative U isn't shown. (0/−1) lies 2.14 eV above the valence-band top and 0.40 eV below the conduction-band bottom.", "At a charge of +2, it has 4 S at 2.14 to 2.20 Å, where Zn had 4 S at 2.31 to 2.37 Å. At a charge of 0, it has 4 S at 2.35 to 2.81 Å, where Zn had 4 S at 2.31 to 2.37 Å, and lies 0.3 Å off the site. At a charge of −1, with one unpaired electron and 40% of the atoms' spin on one Si, it has 3 S at 2.34 to 2.61 Å and 2 Ag at 2.65 to 2.72 Å, where Zn had 4 S at 2.31 to 2.37 Å (of which 1 S is now 3.27 Å away), and lies 1.1 Å off the site.", "Formation energy, not settled: 2.50 eV with the Fermi level in mid-gap (−0.04 eV at the valence-band top and 2.25 eV at the conduction-band bottom), under the conditions of growth that favour the defect most, with chemical potentials, counted from the elements at 0 K, of −1.15 eV for Si and −1.40 eV for Zn, in equilibrium with elemental Ag and solid SiS₂ from the Materials Project. Under the conditions that favour it least, it costs 0.60 eV more. Where the energy is below zero, the defect would form until it had moved the Fermi level.", "At a charge of +1 the defect can capture an electron from the conduction-band bottom, which frees 1.28 eV. Its luminescence isn't settled, since its levels aren't, so these numbers are only for information. The atoms then move, by 5.7 amu^½ Å in mass-weighted distance, and give 0.71 eV to phonons, so the emission peaks at 0.57 eV. Of that relaxation, 0.09 eV is the correction for the cell's size, mostly for the ions' polarisation beyond it. The motion and its forces are only those within the cell. By the forces that set off that motion, the phonons' mean energy is 30 meV, and so the Huang–Rhys factor is 24. That makes the band 0.35 eV wide at half its height in the cold, and 0.48 eV at 300 K. The two states' parabolas cross 0.11 eV up, which is the classical barrier to capture without light. Any error in HSE06's gap passes into these energies. This capture is at the level (+1/0), 1.26 eV above the valence-band top and 1.28 eV below the conduction-band bottom. That isn't among the levels above, since the state at a charge of +1 misses being stable by 0.09 eV where it comes nearest. In that state, with one unpaired electron and 69% of the atoms' spin on one Si and two S, it has 4 S at 2.22 to 2.40 Å, where Zn had 4 S at 2.31 to 2.37 Å.", "These further numbers aren't settled. A state at a charge of −2 isn't counted, since the whole cell rearranged. If it is counted, then by r²SCAN's own states, at +2, +1, 0, −1 and −2, (0/−2) lies 0.53 eV below the conduction-band bottom.", "The remaining notes are on the crystal's structure and ground state.", "The crystal lies 14 meV per atom above another structure of this formula, one from the Materials Project in space group Pc."], "on_the_method": {"known_error": "This sort of defect wasn't checked systematically, but donors' levels deeper than 0.1 eV were 0.4 eV from measured ones on average, and anion vacancies' 0.6 eV; formation energies were 0.5 eV off for Schottky and Frenkel pairs, nearly all in halides, and a like calculation of neutral oxygen vacancies was 0.8 eV off."}}, "run_times": {"this_property": ["Our DFT code, r²SCAN single point (16 atoms, 36 k-points): 12 s on 4 vCPUs (AMD EPYC).", "Our DFT code, HSE06 single point (16 atoms, 36 k-points): 84 s on 16 vCPUs (AMD EPYC).", "Our DFT code, r²SCAN single point with band energies (16 atoms, 54 k-points, bands at 4 k-points): 16 s on 4 vCPUs (AMD EPYC).", "Our DFT code, r²SCAN DFPT Γ-point phonons, permittivity and Born charges with their ground state (16 atoms, 48 k-points, 150-point k-mesh for the density and further k-points of its own for the field's response): 2.2 min on 16 vCPUs (AMD EPYC).", "pydefect, finite-size charge corrections, 19 runs: 1 to 3 s each on 4 vCPUs, summing to 39 s.", "Its runs, timed or not, include those on the perfect crystal, and any on an element, but not those behind its hull of competing phases."]}}